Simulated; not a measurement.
{"material": "amorphous Zr₆₅N₃₅", "nominal_atomic_percent": {"N": 35.0, "Zr": 65.0}, "how_its_cells_were_made": "The learned potential PET-MAD-S 1.6 cooled 6 melts of about 99 atoms (starting temperature 3600 to 3900 K) at 250 to 760 K/ps, with its pressure corrected to DFT's, to 45% of their starting temperature, and then to 300 K in a few ps. VASP, in r²SCAN at one k-point, without spin, then relaxed each glass's atoms and volume at 0 K. Springs keep nitrogen atoms from pairing while a cell is hot, so a real melt might lose that nitrogen as gas. So fast a quench leaves more disorder than a real glass has, and the composition may really crystallise or unmix.", "cell": "Number 4 of 5. One cell's values scatter about the glass's.", "atoms_in_the_cell": {"N": 36, "Zr": 66}, "structure": {"method": "A learned potential's quench, relaxed in r²SCAN by VASP.", "cubic_cell_side_angstrom": 11.921, "positions_angstrom": {"N": [[0.7, 4.26, 11.73], [0.87, 0.41, 7.52], [2.39, 4.86, 2.85], [4.45, 6.0, 6.61], [6.06, 7.51, 2.83], [6.2, 10.23, 8.04], [8.09, 3.93, 7.9], [11.75, 8.71, 9.96], [9.75, 0.94, 7.99], [6.3, 1.2, 5.11], [3.6, 10.84, 2.42], [8.39, 2.62, 3.37], [9.88, 11.71, 4.39], [9.75, 7.63, 0.19], [6.69, 6.49, 0.17], [5.81, 2.37, 8.11], [0.59, 6.67, 1.25], [2.61, 9.28, 11.86], [8.51, 6.7, 8.19], [2.24, 10.18, 9.23], [11.82, 3.95, 7.88], [10.89, 11.64, 10.53], [4.12, 2.69, 4.19], [7.1, 1.4, 11.18], [2.14, 7.92, 3.81], [1.12, 0.24, 0.56], [11.54, 3.56, 3.78], [5.6, 4.97, 9.42], [10.21, 8.73, 3.96], [9.02, 0.49, 1.84], [2.3, 7.61, 8.06], [7.02, 9.19, 5.02], [1.88, 2.38, 9.51], [3.66, 3.48, 11.91], [2.21, 9.68, 6.15], [5.92, 9.65, 0.52]], "Zr": [[10.51, 1.65, 3.38], [3.96, 9.69, 7.91], [11.43, 6.68, 11.17], [7.17, 6.61, 9.79], [0.67, 6.13, 7.49], [5.89, 9.68, 2.87], [6.49, 3.21, 4.27], [3.4, 9.76, 4.24], [10.91, 0.46, 6.27], [9.9, 4.72, 8.75], [3.84, 6.79, 3.03], [4.53, 1.84, 6.31], [4.03, 3.16, 9.36], [11.09, 3.75, 5.88], [5.12, 1.76, 11.86], [5.33, 4.86, 11.54], [1.03, 5.96, 4.13], [8.39, 5.57, 6.29], [0.13, 4.43, 1.87], [6.11, 10.98, 5.92], [10.65, 7.07, 5.42], [9.2, 9.96, 5.49], [4.02, 10.81, 0.36], [8.17, 7.8, 3.79], [10.82, 0.63, 0.54], [1.51, 11.75, 2.52], [7.4, 11.41, 0.64], [9.95, 9.62, 11.0], [7.17, 3.27, 9.88], [0.78, 9.82, 7.72], [3.99, 6.35, 8.66], [10.69, 7.36, 2.17], [3.57, 4.55, 5.31], [9.4, 4.6, 3.36], [2.72, 0.33, 9.07], [0.91, 10.71, 10.98], [4.72, 7.8, 0.2], [5.66, 7.15, 5.21], [2.42, 5.51, 0.4], [8.89, 0.84, 10.1], [8.04, 2.48, 1.17], [0.44, 9.22, 4.55], [5.93, 4.48, 7.32], [8.72, 5.49, 0.23], [6.49, 9.58, 10.15], [1.05, 4.33, 9.7], [6.54, 5.56, 2.26], [7.86, 1.94, 7.1], [7.73, 8.29, 0.77], [1.83, 2.1, 11.77], [7.87, 0.51, 3.76], [7.19, 8.36, 7.24], [9.98, 10.45, 2.51], [1.69, 2.53, 4.07], [1.74, 8.48, 1.66], [2.01, 8.11, 10.11], [2.79, 7.49, 6.0], [10.12, 8.0, 8.33], [3.93, 3.53, 2.22], [2.1, 11.85, 5.83], [8.53, 10.89, 8.12], [1.64, 2.68, 7.22], [11.67, 1.26, 9.21], [10.57, 3.41, 11.46], [5.91, 0.42, 9.09], [4.62, 0.68, 3.34]]}}, "density": {"method": "The volume that VASP's r²SCAN gave after the learned potential's quench.", "known_error": "Against 31 measured amorphous metals it was 3% high on average, and its root-mean-square error in a change was 9%.", "g_per_cm3": 6.4}, "resistivity": {"method": "Calculated by the Kubo–Greenwood formula, in r²SCAN without spin, by our plane-wave PAW DFT code, at 500 eV on a shifted 3×3×3 mesh. The formula's delta function is broadened to a half-width of 0.1 eV at 1/e of its height. The conductivity is averaged over the axes. The structure is VASP's relaxed one, with no thermal motion, so the temperature enters only by the Fermi function. Spin–orbit coupling, localisation beyond the cell, and a real sample's impurities, voids and surfaces are left out.", "known_error": "It narrowly missed our bar on 93 measured amorphous metals with under 40% of Mn, Fe and Co. It was about 10% low on average, and the root-mean-square error of the logarithm was 26% (32% among films), against 53% for one constant. By a split made afterwards, the 71 that are based on transition metals give 21% against 28%, with 83% of clearly different pairs in the right order, where our bar is 85%. All ten that measure over 300 µΩ cm came out at 0.4 to 0.7 of that. Only one of the 93 held nitrogen, and none was a boride or phosphide of an early transition metal.", "cautions": ["Some of these results are doubtful; see the notes after them."], "at_300_k_microohm_cm": 282.0, "at_other_broadenings_microohm_cm": {"0.05 eV": 309.0, "0.2 eV": 259.0, "0.4 eV": 240.0}, "notes_on_the_results": {"cautions": ["In this cell, the program found no broadening at which the conductivity is level at 300 K.", "The ten checked alloys that were calculated at over 200 µΩ cm came out at 0.5 to 1.4 of their measured values, and mostly too low."]}}, "density_of_states": {"method": "Our sums over the same levels, in r²SCAN without spin, by our plane-wave PAW DFT code, each broadened by exp(−x²/s²) with s = 0.15 eV, and counting both spins.", "known_error": "It wasn't checked against measurements. A measured Sommerfeld coefficient is larger than the bare one, by the electrons' coupling to vibrations and spins.", "at_the_fermi_level_per_ev_and_atom": 0.52}, "run_times": ["r²SCAN ground state and Kubo–Greenwood sums in our DFT code (102 atoms): 204 s on 16 vCPUs (AMD EPYC)."]}